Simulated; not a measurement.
{"compound": "Os(C11H18)(cod)", "formula": "C19H30Os", "g_per_mol": 448.7, "ligands_with_charges_guessed_from_their_bond_lengths": {"C11H18": "C=C(CC(C)=C([CH2-])C)[C-](C)C, bound by 6 C in the start", "cod": "C1CC=CCCC=C1, bound by 4 C in the start"}, "crystal": "This packing is hypothetical. The start is the measured structure of Ru(C11H18)(cod) (at 200 K, Hirano et al., 2012, doi:10.1021/om300326q; COD 4078693), with its Ru replaced by Os. A real crystal of the compound, if there is one, may pack or join in another way, which would probably make it less volatile. As it's used here, it's in P2_1/c and is made of molecules, with 4 C19H30Os in a primitive cell.", "method": "Plane-wave PAW DFT in VASP 6.6.1, at 520 eV, without spin–orbit coupling. rev-vdW-DF2 relaxed the crystal, with its cell and in its starting symmetry unless a mode at Γ proved clearly unstable, and the free molecule. r²SCAN-D4, r²SCAN+rVV10 and, in all but the dearest crystals, PBE0-D4 are single points on those structures. The compound is taken to stay this crystal and to evaporate whole: melting, other crystal forms, the loss of a ligand and decomposition weren't calculated, so a value doesn't show that it can be sublimed. Each molecule is in a cube that keeps it over 9 Å from its images, with a dipole correction. The crystal's k-mesh is 2×2×1 for its energies, in a primitive cell of 7.3×11.5×18.8 Å, and repeats over at least 10.5 Å for its relaxation. PBE0's exact exchange is cut off at 7 Å in both phases. No larger or smaller molecule was tried in the vapour. Its vibrations weren't calculated, so it has no vapour pressure, and the crystal's stability is untested.", "known_errors": ["In a check against measurements, rev-vdW-DF2 met our marks for enthalpies and temperatures, but missed our mark for changes between like compounds. They're mostly halides, carbonyls, cyclopentadienyls and β-diketonates, with no amide or alkoxide. Some vibrations, single points and gases' shapes were redone after its first scores.", "On 69 measured crystals the enthalpy's mean error was 13% in rev-vdW-DF2, 13% in r²SCAN-D4, 19% in r²SCAN+rVV10 and 11% in PBE0-D4, with biases of +8%, +3%, +17% and +3%. Part of that is the measurements', as two of one compound differ by 13% on average, in the 39 that have several. In rev-vdW-DF2 the change between 92 like pairs was off by 14 kJ/mol (81% of its mean size), with the right sign in 40 of the 53 changes of 10 kJ/mol or more.", "On 29, the kelvins at which a measured pressure is reached were off by 8%, 12%, 8% and 12%, in that order of methods, and the pressures by a mean 1.0, 1.6, 1.0 and 1.7 powers of ten. For the 16 metal-organics, hypothetical packings included, log10 of the calculated pressure over the measured one averaged +1.2, +1.9, +0.1 and +2.4, and 9 M(acac)3's entropies of sublimation were 12 to 20% too high, which r²SCAN+rVV10's high enthalpies offset.", "Hypothetical packings were off by 24% in 25 enthalpies and 15% in 6 temperatures, in rev-vdW-DF2. The worst temperature, ZrBr4's, was off by -44%.", "A second DFT program, our DFT code, repeated 44 early crystals' static energies on the same structures. It differed by a mean 1.5% in r²SCAN+rVV10, but was always lower in rev-vdW-DF2: by 4 to 7% for compounds with carbon, and by up to 18% for halides.", "In small crystals, 680 eV (six tested) or finer grids (five) moved the static energies by 0.6% at most. Another 3 Å on the least vacuum and the mesh's least repeat (eleven) moved them by up to 0.3%, or 2% in SbI3. A larger cell for the vibrations moved six crystals' entropies by up to 1.6%, and their lowest optical modes by up to 7%, but in 39 whose first cell had forces of over 0.04 eV/Å it moved the entropy by up to 6%, and in 17 of those a low mode by 10 to 58%. ", "For a random 30 early molecules of over 35 atoms, a longer search of the gas's shapes, from another seed, gained at most 0.6 kJ/mol (0.3% of the static energy). "], "spin": {"net_unpaired_electrons": "0", "about": "No other spin of the crystal's own molecule was calculated."}, "sublimation": [{"change": "Os(C11H18)(cod), crystal → Os(C11H18)(cod), gas", "static_energy_kJ_per_mol": {"rev-vdW-DF2": 126.7, "r²SCAN-D4": 112.4, "r²SCAN+rVV10": 132.8, "PBE0-D4": 104.5, "range": "28.3 kJ/mol, 24% of their mean size"}, "enthalpy_at_298_K_kJ_per_mol_guessed_as_2RT_less": {"rev-vdW-DF2": 121.8, "r²SCAN-D4": 107.5, "r²SCAN+rVV10": 127.8, "PBE0-D4": 99.5, "range": "28.3 kJ/mol, 25% of their mean size"}}], "parts_of_the_first_static_energy_kJ_per_mol": {"parting_the_rigid_molecules_in_rev-vdW-DF2": 127.7, "their_relaxing_in_the_gas_in_rev-vdW-DF2": -0.9, "the_D4_term_of_r²SCAN-D4": 77.5, "the_D4_term_of_PBE0-D4": 121.6}, "in_rev-vdW-DF2": {"mean_bonds_Å": {"relaxed_crystal": {"Os–C": 2.245}, "gas": {"Os–C": 2.244}}, "crystal": {"density_g_per_cm3": 1.903, "short_contacts_between_molecules_Å": {"C···H": 2.65, "H···H": 2.11, "C···C": 3.3}, "space_group": "P2_1/c", "hall_symbol": "-P 2ybc", "cell_Å_and_degrees": [7.333, 11.531, 18.97, 90.0, 102.565, 90.0], "fractional_sites": "Os 0.3430 0.7130 0.8501; C 0.9992 0.6235 0.9204; C 0.1567 0.4595 0.8747; C 0.1510 0.8913 0.9784; C 0.3809 0.0052 0.8961; C 0.3077 0.8334 0.6987; C 0.0035 0.6663 0.7248; C 0.4916 0.7648 0.7134; C 0.1580 0.5902 0.7050; C 0.3746 0.7138 0.0039; C 0.5820 0.8261 0.8998; C 0.5187 0.5824 0.9236; C 0.2264 0.8387 0.7663; C 0.0827 0.7610 0.7784; C 0.4907 0.6687 0.7679; C 0.3355 0.5899 0.7649; C 0.1812 0.5825 0.9040; C 0.3129 0.8242 0.9604; C 0.4267 0.8820 0.9205; C 0.3592 0.6156 0.9495; H 0.8860 0.6171 0.8717; H 0.0011 0.7132 0.9394; H 0.9582 0.5666 0.9615; H 0.0562 0.4559 0.8223; H 0.0978 0.4051 0.9126; H 0.2864 0.4177 0.8682; H 0.0440 0.9162 0.9303; H 0.2021 0.9728 0.0068; H 0.0809 0.8418 0.0144; H 0.4343 0.0631 0.9426; H 0.2306 0.0231 0.8786; H 0.4505 0.0292 0.8524; H 0.3314 0.9226 0.6817; H 0.2051 0.7953 0.6534; H 0.9129 0.7048 0.6758; H 0.9108 0.6113 0.7493; H 0.5225 0.7298 0.6627; H 0.6087 0.8237 0.7360; H 0.1904 0.6180 0.6533; H 0.1070 0.5000 0.6961; H 0.2860 0.6982 0.0431; H 0.5201 0.7207 0.0352; H 0.6785 0.7741 0.9395; H 0.6524 0.8771 0.8648; H 0.5204 0.5010 0.8943; H 0.6557 0.6092 0.9543; H 0.2210 0.9265 0.7873; H 0.9805 0.7965 0.8075; H 0.6303 0.6329 0.7898; H 0.3760 0.5027 0.7852"}, "gas": {"Os(C11H18)(cod)": {"search": "The learned potential OrbMol-v2 relaxed 16 shaken starts, with any groups turned, and no other isomer tried. DFT relaxed the shape that it has in the crystal's start, and the potential's lowest. They ended within 0.3 kJ/mol.", "ligand_atoms_at_bonding_distance": "Os has 10 C", "dipole_D": 2.2, "structure_Å": "Os -0.055 -0.204 -0.098; C -0.157 2.960 -0.953; C 0.747 1.555 -2.770; C -2.193 2.241 1.643; C -1.772 -0.270 2.938; C 2.027 -1.580 1.836; C 2.812 0.909 0.189; C 1.618 -2.644 0.805; C 3.006 -0.309 -0.734; C -2.548 1.101 -0.668; C -1.699 -1.459 0.707; C -1.189 -0.577 -2.012; C 1.143 -0.337 1.727; C 1.514 0.829 0.973; C 1.036 -2.018 -0.449; C 1.667 -0.921 -1.151; C -0.151 1.565 -1.543; C -2.063 1.001 0.781; C -1.865 -0.233 1.432; C -1.356 0.753 -1.548; H 0.877 3.284 -0.749; H -0.712 3.053 -0.018; H -0.575 3.685 -1.679; H 1.791 1.770 -2.497; H 0.423 2.359 -3.459; H 0.733 0.619 -3.338; H -1.277 2.474 2.209; H -2.999 2.108 2.387; H -2.450 3.124 1.044; H -2.800 -0.233 3.343; H -1.225 0.574 3.380; H -1.315 -1.207 3.282; H 1.939 -1.996 2.854; H 3.087 -1.304 1.719; H 3.672 1.023 0.879; H 2.790 1.828 -0.420; H 2.470 -3.305 0.548; H 0.848 -3.300 1.247; H 3.639 -1.073 -0.252; H 3.554 0.000 -1.639; H -2.926 2.115 -0.879; H -3.378 0.401 -0.862; H -2.373 -1.688 -0.120; H -1.458 -2.337 1.314; H -0.476 -0.808 -2.805; H -2.045 -1.254 -1.976; H 0.564 -0.139 2.630; H 1.179 1.797 1.373; H 0.482 -2.733 -1.072; H 1.528 -0.939 -2.237"}}}, "run_times": ["r²SCAN single point on a molecule, to choose its spin, in VASP (50 atoms): 98 s on 16 vCPUs (AMD EPYC).", "rev-vdW-DF2 relaxation of a crystal and its cell in VASP (200 atoms): 1,876 s on 16 vCPUs (Intel Xeon).", "single points on a crystal, up to r²SCAN+rVV10, in VASP (200 atoms): 480 s on 16 vCPUs (Intel Xeon).", "single points on a crystal, up to PBE0, in VASP (200 atoms): 2,728 s on 16 vCPUs (AMD EPYC).", "rev-vdW-DF2 single point on a molecule in its crystal's shape, in VASP (50 atoms): 146 s on 16 vCPUs (AMD EPYC).", "a search of a molecule's shapes, with the learned potential OrbMol-v2 (50 atoms): 99 s on 8 vCPUs (AMD EPYC).", "rev-vdW-DF2 relaxation of a molecule in VASP, 2 runs (50 atoms): 912 to 915 s each on 16 vCPUs (AMD EPYC, Intel Xeon).", "single points on a molecule, up to r²SCAN+rVV10, in VASP (50 atoms): 448 s on 16 vCPUs (AMD EPYC).", "single points on a molecule, up to PBE0, in VASP (50 atoms): 239 s on 16 vCPUs (AMD EPYC)."]}